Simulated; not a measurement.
{"formula": "AgBr5", "space_group": "P2_1/m", "property": "effective masses", "method": {"name": "r²SCAN+rVV10 without spin–orbit coupling or phonons, as the bare bands' conductivity masses, averaged over each edge's carriers at 300 K", "program": "The DFT code and BoltzTraP2 26.3.1", "known_error": "In our tests against HSE06 with spin–orbit coupling, r²SCAN's mean masses were 8% off for the electrons of 12 semiconductors and 13% off for the holes of nine, which were mostly too light."}, "notes": ["The layers lie in the ab plane.", "A carrier's mass is the harmonic mean over directions.", "The distance to the next band is the least at one k-point, among the states within 0.1 eV of the edge.", "Coordinates of k are in the reciprocal axes of the conventional cell.", "The remaining notes are on the crystal's structure and ground state.", "r²SCAN+rVV10 puts Cu's and Ag's filled d levels too high, so such a compound's gap is typically 1 to 2 eV too narrow, and can close."], "values": {"electron_mass_mₑ": 1.7, "electron_masses_by_direction_mₑ": {"along b": 0.84, "at 10° from [10−1]": 2.3, "at 4° from [101]": 5.4}, "electron_mass_within_layers_mₑ": 1.3, "electron_density_of_states_mass_mₑ": 2.7, "effective_density_of_conduction_states_at_300_K_per_cm3": 1.1e+20, "conduction_bottom_at": "near k = (0, 0.33, 0)", "distance_to_the_next_conduction_band_eV": 0.0, "hole_mass_mₑ": 1.4, "hole_masses_by_direction_mₑ": {"along b": 0.97, "along a": 1.0, "normal to the ab plane": 17}, "hole_mass_within_layers_mₑ": 0.99, "hole_density_of_states_mass_mₑ": 2.2, "effective_density_of_valence_states_at_300_K_per_cm3": 8.2e+19, "valence_top_at": "zone-boundary point k = (0.5, 0, −0.5)", "distance_to_the_next_valence_band_eV": 0.1}, "structure": {"cell": {"a": 5.711, "b": 11.671, "c": 6.341, "beta": 103.83}, "sites": [["Ag", "2e", 0.2092, 0.25, 0.1291], ["Br", "2e", 0.663, 0.25, 0.2941], ["Br", "4f", 0.1068, 0.5743, 0.9187], ["Br", "4f", 0.274, 0.1505, 0.6734]], "relaxed_in": "r²SCAN+rVV10", "starting_structure": "a calculated one from the Alexandria database"}, "ground_state": {"method": "r²SCAN+rVV10", "program": "dft", "energy_above_hull_meV_per_atom": 126, "magnetic_order": "none"}, "run_times": {"this_property": ["r²SCAN+rVV10 single point with band energies, 6 runs (12 atoms, 20 k-points): from 7 s (bands at 52 k-points) to 30 s (bands at 320 k-points) on 16 vCPUs, summing to 96 s.", "r²SCAN+rVV10 single point with band energies (12 atoms, 20 k-points, bands at 1 k-point): 11 s on 4 vCPUs (Intel Xeon).", "BoltzTraP2, band interpolation and Boltzmann transport (12 atoms, 9 bands, 761 irreducible k-points): 38 s on 4 vCPUs (AMD EPYC).", "Together these used 29 vCPU-minutes."]}}